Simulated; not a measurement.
{"formula": "CoRh2GeO6", "space_group": "R3", "property": "electric field gradients and quadrupole couplings", "method": {"name": "r²SCAN+U (U = 2.3 eV on Co)", "program": "dft", "known_error": "In our tests on 74 crystals, none a known magnet or with a U, 83 quadrupole couplings lay typically 10% from the measured ones, but small ones can be far off, and in four salts with nearly degenerate d orbitals Fe's Mössbauer splittings were mostly 1.6 to 3 times too large."}, "notes": ["The gradients are for atoms at rest. Vzz is the tensor's principal value of largest size. A coupling is the size of eQVzz/h, for the isotope's tabulated quadrupole moment Q (Stone, IAEA, INDC(NDS)-0833, 2021). A site's number counts its element's sites in the structure's order.", "The gradients are those of the magnetic state, whose order, uneven filling of the orbitals or slight distortion can give a site a gradient or an asymmetry that the structure's symmetry forbids. Where it makes a site's atoms differ, the largest is given. An NQR line leaves out the hyperfine field of that order, which would split it.", "The remaining notes are on the crystal's structure and ground state.", "In our tests on oxides, the gap in r²SCAN with a U missed measured ones by 0.5 eV on average, and was about as often too wide as too narrow.", "r²SCAN+U can choose the wrong magnetic order, or give one to a crystal that really has none."], "caution": "Some of these results are doubtful; see the notes after them.", "structure": {"cell": {"a": 5.083, "c": 13.714}, "sites": [["Co", "3a", 0, 0, 0], ["Rh", "3a", 0, 0, 0.2037], ["Rh", "3a", 0, 0, 0.7062], ["Ge", "3a", 0, 0, 0.5076], ["O", "9b", 0.0024, 0.7115, 0.6033], ["O", "9b", 0.0066, 0.3606, 0.7788]], "relaxed_in": "r²SCAN+U (U = 2.3 eV on Co)", "starting_structure": "a calculated one from the Alexandria database"}, "values": {"sites": {"Co": {"Vzz_1e21_V_per_m2": 10.3, "asymmetry": 0.0, "Vzz_axis": "along c", "isotope": "59Co", "quadrupole_coupling_size_MHz": 105, "highest_NQR_line_MHz": 22.4}, "Rh1": {"Vzz_1e21_V_per_m2": -0.88, "asymmetry": 0.0}, "Rh2": {"Vzz_1e21_V_per_m2": 0.33, "asymmetry": 0.0}, "Ge": {"Vzz_1e21_V_per_m2": 2.96, "asymmetry": 0.0, "isotope": "73Ge", "quadrupole_coupling_size_MHz": 14.0, "highest_NQR_line_MHz": 2.34}, "O1": {"Vzz_1e21_V_per_m2": 6.47, "asymmetry": 0.82, "isotope": "17O", "quadrupole_coupling_size_MHz": 4.0, "highest_NQR_line_MHz": 1.09}, "O2": {"Vzz_1e21_V_per_m2": -9.83, "asymmetry": 0.17, "isotope": "17O", "quadrupole_coupling_size_MHz": 6.08, "highest_NQR_line_MHz": 1.81}}}, "ground_state": {"method": "r²SCAN+U", "program": "dft", "energy_above_hull_meV_per_atom": 31, "magnetic_order": "ferromagnetic", "kind_of_order_is_decided_in_this_method": false}, "notes_on_the_results": {"notes": ["By Löwdin's projections, Co's d orbitals hold 7.24 electrons, and dxy + dx²−y² − (dxz + dyz)/2 − dz² is +0.32, with z along the axis of Vzz. These counts move charge from anions to cations, so they compare only between sites with like neighbours, and to about 0.03 electron. A positive imbalance makes Vzz more positive, but uneven p orbitals, which aren't counted, often outweigh it.", "Where the asymmetry is near 1, Vzz's sign and axis say little.", "The remaining notes are on the crystal's structure and ground state.", "The magnetic order is undecided, since the lowest states are too close to rank with confidence.", "The gap depends on the order: in r²SCAN+U and on the same k-points, another state, with opposed spins and no net moment, has a gap that is 0.05 eV wider.", "The electrons with a U may settle in several states, and this is the lowest that a search found in this cell."]}, "run_times": {"this_property": ["r²SCAN+U single point with electric field gradients (10 atoms, 8×8×8 k-mesh, spin-polarised): 28 s on 16 vCPUs (AMD EPYC).", "r²SCAN+U single point (10 atoms, 8×8×8 k-mesh, spin-polarised): 26 s on 16 vCPUs (AMD EPYC).", "Together these used 14 vCPU-minutes."]}}